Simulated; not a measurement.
{"formula": "Ba2SbS3", "space_group": "Immm", "property": "orbital make-up of the electronic states", "method": {"name": "r²SCAN+rVV10, with Löwdin's projections of the states", "program": "our DFT code", "known_error": "In our tests on 61 crystals, our DFT code and VASP agreed within 0.05 eV on a centre and 1 point on a share nine times in ten, but another choice of orbitals often changes a share by 10 to 60% of itself, and typically moves a centre by 0.1 eV, or by 0.3 for an early metal's d and 0.7 for a metal's p."}, "notes": ["Our DFT code projects the states on free atoms' orbitals, made orthogonal by Löwdin's method, and our own script averages over energy, so counts and shares are approximate.", "A shell's centre is the mean energy of the middle 80% of its filled states, over all its element's atoms, and its marks are the means around their 10% and 90% points. Its count includes its share of the bonds, so a formally empty shell has one too.", "Energies are from the Fermi level, and states are counted down to −17 eV. A shell may have gaps between its marks, so its centre is a mean and needn't be a level. Weight in a distant band can pull a mark far out, and the centre too.", "Densities of states are of both spins, and are converged to about 5%, except beside narrow peaks and in dips. Those at the Fermi level are averaged over about 0.1 eV, so beside a steep edge they take in its tail.", "The rest of the states lies in shells that aren't named, such as most elements' outer s, or in no orbital, as between the atoms. Most metals' empty p shells aren't projected on, so their neighbours' counts and shares take in part of that weight.", "The empty d shell of Ba is projected on for the shares, and not for the counts.", "The d shell of Ba is wide enough to take in part of the neighbours' states, so its weight at the Fermi level can be too high.", "These states are calculated without spin–orbit coupling, which would split Ba 5p and Sb 5p."], "structure": {"cell": {"a": 4.105, "b": 5.151, "c": 16.569}, "sites": [["Ba", "4i", 0, 0, 0.3521], ["Sb", "2a", 0, 0, 0], ["S", "2d", 0.5, 0, 0.5], ["S", "4i", 0, 0, 0.1644]], "relaxed_in": "r²SCAN+rVV10", "starting_structure": "a calculated one from the Alexandria database"}, "values": {"filled_shells": {"Ba 5p": {"electrons_per_atom": 6.0, "centre_eV": -13.08, "lower_mark_eV": -13.8, "upper_mark_eV": -12.1}, "Sb 5s": {"electrons_per_atom": 1.9, "centre_eV": -8.44, "lower_mark_eV": -13.2, "upper_mark_eV": -1.4}, "Sb 5p": {"electrons_per_atom": 2.8, "centre_eV": null, "lower_mark_eV": null, "upper_mark_eV": -0.6}, "S 3p": {"electrons_per_atom": 5.1, "centre_eV": -2.61, "lower_mark_eV": -5.1, "upper_mark_eV": -1.4}}, "states_at_the_fermi_level_per_eV_per_atom": 0.18, "mean_states_per_eV_per_atom_in_ranges_from_the_fermi_level": {"−1.5 to 0 eV": 0.34, "−0.3 to 0 eV": 0.18, "0 to 0.3 eV": 0.13, "0 to 1.5 eV": 0.11}, "shares_at_the_fermi_level_percent": {"S 3p": 41, "Sb 5p": 33, "Sb 5s": 15, "Ba 5d": 7, "the rest": 4}, "states_at_the_fermi_level_per_eV_per_atom_of_its_element": {"Ba 5d": 0.039, "Sb 5s": 0.16, "Sb 5p": 0.36, "S 3p": 0.15}}, "ground_state": {"method": "r²SCAN+rVV10", "program": "our DFT code", "energy_above_hull_meV_per_atom": 94, "magnetic_order": "none"}, "notes_on_the_results": {"notes": ["Part of Sb 5p lies far down, among the s bands, which pull its lower mark down to −11.2 eV, and can pull its centre too, which comes out at −3.84 eV, so neither is given as a value.", "Within 1.5 eV of the Fermi level the density of states, per eV and atom and averaged over about 0.1 eV, is highest (0.97) at −1.35 eV. Within 1.5 eV of the Fermi level it is lowest (0.093) at +0.50 eV."]}, "run_times": {"this_property": ["Our DFT code, r²SCAN+rVV10 single point with density of states, 2 runs (6 atoms, 9×9×9 k-mesh, 17×17×17 k-mesh for the density of states): 24 to 26 s each on 16 vCPUs (AMD EPYC).", "Of these, the runs added for the analysis of the shells (methods run: r²SCAN+rVV10) used 6.9 vCPU-minutes.", "Of these, the runs added for the analysis of the Fermi level (methods run: r²SCAN+rVV10) used 6.4 vCPU-minutes.", "A calculation may also rest on runs that weren't added for it."]}}